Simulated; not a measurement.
{"subject": "Segregation of Si in place of Ti to the metastable form of the coincidence interface of C54 TiSi2(001) with N-terminated TiN(111)", "series": ["Guests in place of Ti at the metastable form of the coincidence interface of C54 TiSi2(001) with N-terminated TiN(111), in which the guest changes", "Si in place of Ti at the interfaces of TiSi2 (C54), in which the other material or the faces that meet changes"], "method": "Plane-wave PAW r²SCAN, at a cutoff of 510 eV, with no spin–orbit coupling, zero-point energy or entropy. The periodic cell has 253 sites and one guest for every 1.38 nm² of the interface, 12.6 Å from its images. Its size is fixed, and its second interface, whose atoms are held, is 11.9 Å away across the TiSi2. The learned potential PET-MAD proposed forms at the interface from 65 starts. r²SCAN relaxed 8 of those forms, mostly the likeliest to be lowest. The perfect crystal, in a cell of 96 sites, was searched likewise. A guest beside a vacancy wasn't tried, and a large one may lie lower there. Nor was it tried on the sites of the TiN or inside that, where it may lie lower. Relaxations ran to 0.015 eV/Å, looser than the program's default, on 4 k-points with a Gaussian smearing of 0.25 eV. Each energy is a single point on 21 k-points, at a smearing of 0.15 eV, with a search for lower electronic states, extrapolated to no smearing. In those the program solves a few k-points and interpolates to the rest, which isn't its default, and the search's trials take a coarser mesh. The other cells' meshes are about as dense. The other methods are such single points on r²SCAN's lowest structures, scaled to their own volume of TiSi2: PBEsol (480 eV, lengths × 0.996) and RPBE (480 eV, lengths × 1.0114). Neighbours are an element's atoms up to 1.25 times as far as its nearest. A segregation energy is a form's energy less that of the guest's lowest form in the perfect crystal, so a negative one means that the interface binds it. Whether the guest would dissolve or precipitate isn't tested.", "known_errors": "In our tests on 6 cases at interfaces, twice the area moved the lowest segregation energy by 0.04 eV on average (8% of the mean size, and at most 0.11 eV), and the change in the work of separation by 0.07 eV on average (8% of the mean size, and at most 0.18 eV). Harder searches on other potentials found a form over 0.05 eV lower, in the bulk or at the interface, in none of 20 random cases, and on the faces in 4 of 20. None of those tests had a compound wire or SiO2. ", "lab_check": "Too few measurements could be compared to pass or fail our segregation energies at interfaces. Against the only one, a loosely measured enthalpy at Al's interface with Al₂O₃, r²SCAN bound the guest too weakly, by 57% of the measured size.", "clean_interface": {"method": "r²SCAN", "surface_cells_of_wire_and_partner": [7, 19], "angle_between_their_shortest_lattice_vectors_deg": 4.2, "wire_strain_percent": 0, "partner_principal_strains_percent": [-3.1, -3.6], "wire_thickness_A": 11.9, "partner_thickness_A": 9.1, "wire_atoms_in_a_full_layer": 21, "wire_atoms_added_at_the_interface": -6, "wires_outer_layers": [{"atoms": 15, "spacing_from_the_partners_first_layer_A": 1.22}], "pairs_across_the_interface": {"Si-N": {"shortest_A": 1.71, "within_2.18_A": {"pairs_per_nm2": 15.3, "mean_A": 1.82}}, "Si-Ti": {"shortest_A": 2.61, "within_3.25_A": {"pairs_per_nm2": 13.1, "mean_A": 2.88}}, "Ti-N": {"shortest_A": 1.96, "within_2.77_A": {"pairs_per_nm2": 10.9, "mean_A": 2.06}}, "Ti-Ti": {"shortest_A": 2.81, "within_3.84_A": {"pairs_per_nm2": 10.9, "mean_A": 2.97}}}, "work_of_separation_J_m2": 3.77, "parted_face": "The faces keep the interface's own arrangement or number of atoms, so they aren't both perfect.", "work_of_adhesion_against_a_perfect_face_J_m2": 3.34, "work_of_parting_one_layer_within_the_wire_J_m2": 2.65, "found_by": "learned potentials' searches over translations and the number of the wire's formula units, with the lowest forms relaxed in r²SCAN. The orientation and termination were chosen, and the interface was kept sharp.", "antisites": "The clean interface already has Ti near a site of the crystal's Si (0.5 Å from the plane). Sites here are named by their atoms in the clean cell. So a guest or vacancy in such an atom's place is really on the other sublattice, and its binding includes that antisite's removal, while the other element in its place restores the crystal's order."}, "doubts": ["Some of these results are doubtful; see the notes after them."], "in_the_perfect_crystal": [{"form": "in place of Ti", "r²SCAN": {"site_without_the_guest": {"neighbours": "10 Si at a mean 2.67 Å and 4 Ti at a mean 3.19 Å", "Voronoi_volume_A3": 14.0}, "guest_off_that_site_A": 0.53, "guest_to_neighbours_A": {"Si": [2.45, 2.5, 2.5, 2.65, 2.67, 2.7, 2.74], "Ti": [2.82, 2.85]}, "guest_Voronoi_volume_A3": 14.7, "largest_move_of_the_host_A": 0.26, "guest_Bader_charge_e": -0.05, "guest_Hirshfeld_moment_muB": 0.0}, "PBEsol": {"guest_Hirshfeld_moment_muB": 0.0}, "RPBE": {"guest_Hirshfeld_moment_muB": 0.0}}], "at_the_interface": [{"form": "in place of Ti, 0.5 Å from the plane", "such_places_per_nm2": 0.73, "r²SCAN": {"site_without_the_guest": {"neighbours": "3 N at a mean 2.04 Å and 6 Si at a mean 2.86 Å", "Voronoi_volume_A3": 12.7}, "guest_to_neighbours_A": {"N": [1.83, 1.84, 1.86]}, "guest_Voronoi_volume_A3": 11.4, "largest_move_of_the_host_A": 0.28, "guest_Bader_charge_e": 1.83, "guest_Hirshfeld_moment_muB": 0.0, "segregation_energy_eV": -2.52}, "PBEsol": {"guest_Hirshfeld_moment_muB": 0.0}, "RPBE": {"guest_Hirshfeld_moment_muB": 0.0}}, {"form": "in place of Ti, 1.1 Å from the plane", "such_places_per_nm2": 0.73, "r²SCAN": {"site_without_the_guest": {"neighbours": "3 N at a mean 2.07 Å and 4 Si at a mean 2.75 Å", "Voronoi_volume_A3": 13.0}, "guest_off_that_site_A": 0.8, "guest_to_neighbours_A": {"N": [1.82], "Si": [2.31, 2.35, 2.88]}, "guest_Voronoi_volume_A3": 13.2, "largest_move_of_the_host_A": 0.32, "guest_Bader_charge_e": 0.53, "guest_Hirshfeld_moment_muB": 0.0, "segregation_energy_eV": -2.24}}, {"form": "in place of Ti, 0.7 Å from the plane", "such_places_per_nm2": 0.73, "r²SCAN": {"site_without_the_guest": {"neighbours": "3 N at a mean 2.10 Å and 3 Si at a mean 2.71 Å", "Voronoi_volume_A3": 13.0}, "guest_off_that_site_A": 0.58, "guest_to_neighbours_A": {"N": [1.77, 1.82]}, "guest_Voronoi_volume_A3": 11.8, "largest_move_of_the_host_A": 0.32, "guest_Bader_charge_e": 1.37, "guest_Hirshfeld_moment_muB": 0.0, "segregation_energy_eV": -2.18}}, {"form": "in place of Ti, 0.5 Å from the plane", "such_places_per_nm2": 0.73, "r²SCAN": {"site_without_the_guest": {"neighbours": "3 N at a mean 2.02 Å and 4 Si at a mean 2.75 Å", "Voronoi_volume_A3": 12.8}, "guest_to_neighbours_A": {"N": [1.86, 1.86, 1.93]}, "guest_Voronoi_volume_A3": 11.4, "largest_move_of_the_host_A": 0.22, "guest_Bader_charge_e": 1.72, "guest_Hirshfeld_moment_muB": 0.0, "segregation_energy_eV": -2.07}}, {"form": "in place of Ti, 2.7 Å from the plane", "such_places_per_nm2": 0.73, "r²SCAN": {"site_without_the_guest": {"neighbours": "9 Si at a mean 2.67 Å, 3 Ti at a mean 3.11 Å and 3 N at a mean 3.87 Å", "Voronoi_volume_A3": 14.9}, "guest_off_that_site_A": 0.56, "guest_to_neighbours_A": {"Si": [2.42, 2.5, 2.55, 2.66, 2.83], "Ti": [2.73, 2.74, 3.36]}, "guest_Voronoi_volume_A3": 16.1, "largest_move_of_the_host_A": 0.33, "guest_Bader_charge_e": -0.33, "guest_Hirshfeld_moment_muB": 0.0, "segregation_energy_eV": -1.87}}, {"form": "in place of Ti, 2.5 Å from the plane (the roomiest site)", "such_places_per_nm2": 0.73, "r²SCAN": {"site_without_the_guest": {"neighbours": "10 Si at a mean 2.77 Å, 3 Ti at a mean 3.18 Å and 3 N at a mean 3.78 Å", "Voronoi_volume_A3": 15.6}, "guest_off_that_site_A": 0.95, "guest_to_neighbours_A": {"Si": [2.4, 2.41, 2.59, 2.6, 2.63, 2.95], "Ti": [2.82, 2.85, 3.02]}, "guest_Voronoi_volume_A3": 16.2, "largest_move_of_the_host_A": 0.45, "guest_Bader_charge_e": -0.28, "guest_Hirshfeld_moment_muB": 0.0, "segregation_energy_eV": -1.83}}, {"form": "in place of Ti, 0.5 Å from the plane (the tightest site)", "such_places_per_nm2": 0.73, "r²SCAN": {"site_without_the_guest": {"neighbours": "3 N at a mean 2.04 Å and 5 Si at a mean 2.82 Å", "Voronoi_volume_A3": 12.7}, "guest_to_neighbours_A": {"N": [1.8, 1.82, 1.84], "Si": [2.45, 2.86, 2.88]}, "guest_Voronoi_volume_A3": 11.1, "largest_move_of_the_host_A": 0.28, "guest_Bader_charge_e": 1.97, "guest_Hirshfeld_moment_muB": 0.0, "segregation_energy_eV": -1.62}}], "lowest_form": {"segregation_energy_eV": {"r²SCAN": -2.52, "PBEsol": -2.37, "RPBE": -2.28}, "agreement": "The methods agree on the sign. In r²SCAN, PBEsol and RPBE the interface binds the guest. They span 0.24 eV, or 10% of the largest."}, "cohesion": {"method": "The cell is parted between its two materials by 13 Å of vacuum, with a dipole correction, and relaxed. The change in the work of separation is the guest's energy on the faces less that in its lowest form at the interface (Rice and Wang's measure), so a positive one strengthens it and a negative one embrittles it. This is ideal brittle parting, with no plasticity, and it matters only as far as the guest gathers there. r²SCAN relaxed 7 of the potential's forms on the faces. The two materials stay joined at the cell's second interface.", "lab_check": "This sort missed its lab check, of the sign of a guest's effect on adhesion. With the guest in the lowest form that counted on either face, r²SCAN (in some cases r²SCAN+rVV10) had the right sign in 12 of 13 cases where it lowers a measured adhesion, and in 6 of 11 where it raises one (3 of 11 before we found values on oxides' faces unsound, and stopped counting them). With the guest kept on the wire's face those were 9 of 13 and 9 of 11. Most of the measurements are loose, and a bare face can be far more reactive than a real one.", "doubts": ["Some of these results are doubtful; see the notes after them."], "with_the_guest_on_the_face_of_the_wire": {"form": "in place of Ti, 0.6 Å beneath the outermost plane of the face of TiSi2, though open to the vacuum", "r²SCAN": {"site_without_the_guest": {"neighbours": "5 Si at a mean 2.66 Å and 3 Ti at a mean 2.89 Å"}, "guest_off_that_site_A": 0.46, "guest_to_neighbours_A": {"Si": [2.44, 2.6, 2.7], "Ti": [2.58, 2.58, 2.77]}, "largest_move_of_the_host_A": 1.52, "guest_Bader_charge_e": -0.57, "guest_Hirshfeld_moment_muB": 0.0, "change_in_work_function_eV": 0.01, "segregation_energy_eV": -4.99}, "PBEsol": {"guest_Hirshfeld_moment_muB": 0.0}, "RPBE": {"guest_Hirshfeld_moment_muB": 0.0}, "change_in_work_of_separation_eV_per_guest": {"r²SCAN": -2.48, "PBEsol": -2.48, "RPBE": -2.37}}, "with_the_guest_on_the_face_of_the_other_material": {"form": "0.9 Å beyond the outermost plane of the face of TiN, with one Ti site left empty on the other face", "r²SCAN": {"site_without_the_guest": {"neighbours": "4 Si at a mean 2.58 Å and 2 Ti at a mean 3.04 Å"}, "guest_to_neighbours_A": {"N": [1.76, 1.76, 1.76]}, "largest_move_of_the_host_A": 0.24, "guest_Bader_charge_e": 2.39, "guest_Hirshfeld_moment_muB": 0.51, "change_in_work_function_eV": -0.85}, "PBEsol": {"guest_Hirshfeld_moment_muB": 0.0}, "RPBE": {"guest_Hirshfeld_moment_muB": 0.13}}, "notes_on_the_results": {"doubts": ["Relaxed again without the guest, the host of the form on the TiSi2 ends in another form, 0.57 eV below the clean parted cell in r²SCAN. The guest's energies there count from that host. If it takes that form only once the guest has gone, they're too high by as much.", "Relaxed again without the guest, the host of the form on the TiN ends in another form, 0.72 eV below the clean parted cell in r²SCAN. The guest's energies there count from that host. If it takes that form only once the guest has gone, they're too high by as much.", "In r²SCAN, PBEsol and RPBE, on the faces, the cell without the guest is magnetic, and the guest can change its moments.", "In r²SCAN and RPBE, on the faces, the cell without the guest is magnetic, which may be an artefact.", "The clean TiSi2 parts more easily within itself, so this isn't where the joint would break, and its own atoms may also gain by staying on the other face.", "So its faces are metastable, and the value of a guest that disturbs them is unsure by up to about 1.8 eV."]}}, "structure": {"about": "The lowest form at the interface, relaxed in r²SCAN, in Å, from the guest outwards. The interface is normal to z.", "cell": [[11.873, 4.132, 0.0], [2.315, 12.397, 0.0], [0.235, 0.012, 21.025]], "atoms": "Si 0.00 0.00 0.00; N -1.48 -0.57 0.92; N 0.02 1.61 0.89; N 1.26 -0.93 1.00; Si -1.30 0.44 -2.30; Ti 1.10 -1.03 -2.24; Si 1.24 -2.46 -0.04; Ti 1.53 0.80 2.27; Ti -0.14 -1.62 2.34; Ti -1.41 1.05 2.34; Si -1.21 2.69 0.06; Si -2.95 -0.45 -0.12; Si 0.95 1.76 -2.35; Si 2.65 1.59 -0.69; N 2.90 1.48 1.03; N -0.06 -3.32 0.92; N -2.65 2.02 1.00; N 0.01 0.08 3.51; Si -1.03 -2.51 -2.37; Ti -2.93 -1.40 2.32; Ti 2.83 -1.76 2.22; Si -2.69 -3.01 -0.69; Ti -1.32 3.06 -2.40; Ti 0.38 3.44 2.25; Si 3.61 0.26 -2.34; N -4.20 -0.40 1.08; N -2.99 -3.03 1.04; N 2.63 -3.42 0.77; N -1.06 4.24 1.03; Ti -3.64 -1.13 -2.39; N 1.32 -2.50 3.49; N -1.58 -2.32 3.54; N 2.91 -0.12 3.46; N -2.85 0.32 3.52; N 1.67 2.45 3.48; N 4.37 -1.05 0.94; N -1.19 2.71 3.51; Si 1.19 0.34 -4.45; Si 1.12 -3.92 -2.21; N 1.76 4.19 0.96; Si -3.70 1.70 -2.40; Ti -1.26 -1.05 -4.46; Si 3.36 -2.49 -2.49; Ti -1.68 -3.99 2.26; Si -0.33 -4.89 0.00; Ti -4.23 1.28 2.19; Ti 1.23 -4.17 2.35; Ti 4.38 0.62 2.19; Ti 3.13 3.20 2.16; Si -1.31 1.65 -4.53; Ti -4.07 2.93 -0.12; Ti 1.42 -0.88 4.77; Ti -1.45 -0.63 4.81; Ti -2.59 3.72 2.26; Ti 0.17 1.74 4.76; Ti 0.31 5.11 -0.15; Si 5.14 -0.08 -0.34; Si 1.27 4.42 -2.38; Si 1.12 -2.47 -4.41; Ti 4.45 -2.72 -0.26; Ti 3.57 3.02 -2.53; Ti 1.15 3.06 -4.56; Ti 3.22 4.67 -0.30; Ti -0.18 -3.24 4.76; Si -3.59 0.35 -4.53; Ti 3.04 1.54 4.70; Ti -2.71 2.00 4.75; Ti -1.25 -5.20 -2.34; Ti 3.52 -1.06 -4.56; N 5.70 1.35 0.61; N -1.65 -5.61 1.03; Si -3.89 -3.76 -2.50; Si 3.47 1.63 -4.61; Si -1.21 -3.81 -4.47; N -4.47 -2.09 3.45; N -0.27 -4.90 3.49; Si 5.30 2.84 -0.48; N 4.20 -2.70 3.48; N 4.54 2.26 3.41; N -4.09 2.94 3.48; N 4.69 3.89 0.90; Si -3.62 4.44 -2.32; N 0.44 5.09 3.48; N -0.08 -1.56 6.04; N 1.54 0.82 6.00; Ti -4.52 -3.73 2.17; N -1.34 1.06 6.01; Si -3.65 -2.44 -4.59; Ti -3.07 -3.01 4.71; Ti -4.34 -0.41 4.67; Ti 4.09 -4.35 2.31; Ti 4.31 -1.06 4.68; Ti 2.70 -3.43 4.75; Si -1.23 4.42 -4.56; Ti -1.07 4.37 4.72; Ti 1.95 5.79 2.30; Ti 1.80 4.13 4.74; Ti -3.64 3.06 -4.59; N -3.18 -4.68 3.46; Ti -0.07 0.97 -6.65; Si -0.02 -1.78 -6.55; N 3.32 4.87 3.46; N -2.98 -1.33 6.01; N 2.81 -1.79 6.01; N 0.31 3.42 6.01; Si 3.59 -3.81 -4.56; Si -4.38 -5.35 -0.63; Si -5.99 -2.46 -2.57; Ti 1.20 -5.19 -4.53; Si 2.26 -0.42 -6.69; Ti 6.08 3.01 2.15; Si -2.47 -0.46 -6.69; N -4.60 -5.40 1.06; Si 3.57 5.77 -2.52; Ti 0.02 0.13 7.30; Si 3.55 4.45 -4.62; N -1.68 -3.94 5.98; N -4.22 1.28 5.94; N 1.21 -4.17 6.00; Si 1.12 5.78 -4.50; N 4.43 0.59 5.93; Ti -3.24 -6.36 2.21; N -2.58 3.67 5.98; N 3.18 3.19 5.97; Si 2.35 2.33 -6.73; Si -2.41 2.33 -6.71; N 3.45 6.64 0.76; Ti -1.77 -5.63 4.73; Si -0.13 3.70 -6.67; Ti 4.65 3.92 4.65; Ti 4.84 5.56 2.19; Ti 2.31 -3.16 -6.63; Ti 2.91 -0.10 7.19; Ti -2.41 -3.19 -6.65; Ti -1.60 -2.27 7.26; Si 5.93 4.44 -2.38; Ti -3.59 -5.24 -4.51; Ti 1.26 -2.49 7.30; Ti -2.86 0.37 7.26; Ti -1.20 2.75 7.25; Ti 1.70 2.49 7.29; Si -3.58 -6.74 -2.35; Si -0.08 -4.60 -6.61; Ti -5.94 -2.80 4.69; Ti 5.88 3.07 -4.64; N -6.06 -4.46 3.42; Ti 4.69 0.97 -6.76; Ti -4.82 0.92 -6.73; Ti -6.04 -5.22 -2.48; N -4.58 -3.74 5.94; Si 4.75 -1.76 -6.71; Si -5.94 -3.82 -4.63; N 4.07 -4.37 5.99; N 6.17 4.66 3.44; Si -4.76 -1.78 -6.77; N 1.45 -0.84 8.31; N 1.92 5.81 5.97; Ti -4.69 -5.41 4.69; N -1.57 -0.54 8.43; Si -0.12 -0.52 -8.64; Ti 2.27 5.06 -6.70; Ti -0.30 -4.90 7.23; Ti -4.47 -2.07 7.23; N 0.20 1.88 8.55; Ti 3.41 6.56 4.73; Ti 4.20 -2.71 7.23; Ti 4.58 2.25 7.16; Ti -4.11 2.97 7.22; Si 4.99 7.32 -0.08; Ti 0.45 5.12 7.25; N 6.05 2.99 5.91; Ti -6.13 -6.16 2.21; N 6.22 6.44 0.99; Si 4.63 3.71 -6.78; Si -4.88 3.70 -6.70; N -2.69 2.04 8.44; Si -0.05 2.39 -8.81; Ti -3.19 -4.66 7.20; N -0.31 -3.27 8.54; N 3.17 1.48 8.46; N -4.76 -7.06 3.49; Si -2.37 -5.93 -6.66; Ti 0.01 -3.19 -8.69; Si 2.40 -1.81 -8.77; Ti 2.27 0.91 -8.95; Ti -2.45 0.91 -8.91; Ti 3.30 4.86 7.20; N -3.28 -6.34 5.97; Si -2.42 -1.85 -8.81; Si 5.87 5.79 -4.57; Si -4.80 -4.58 -6.70; N 4.90 7.26 3.48; N 4.78 5.62 5.94; N -3.14 -3.00 8.50; N -4.45 -0.32 8.45; Ti 5.84 7.21 -2.44; N 1.86 4.10 8.49; N -1.08 4.49 8.51; Si 2.25 3.62 -8.87; Si -2.52 3.66 -8.80; N 4.28 -1.08 8.87; N 2.69 -3.46 8.90; Si 4.67 -0.44 -8.86; Si -6.02 -6.65 -4.54; N -6.28 -7.82 1.02; Ti 6.27 6.37 4.71; Si 2.37 -4.56 -8.74; Si -4.84 -0.48 -8.94; Si -1.04 -0.24 10.13; N -1.80 -5.63 8.30; Si -2.45 -4.63 -8.76; Ti -0.09 5.07 -8.87; Si 0.80 1.31 10.13; Si -4.81 2.36 -8.77; Si 4.69 2.42 -8.88; Ti 1.30 -1.16 10.21; Ti -6.05 -4.45 7.19; Si 4.68 6.44 -6.70; N 4.76 3.93 8.38; Si 3.60 0.36 9.83; Ti -3.33 -1.29 9.85; Ti -1.13 2.97 9.99; Ti 6.15 4.67 7.13; Ti 4.71 -3.16 -8.86; Si -0.84 -2.63 10.17; N -6.20 -6.12 5.97; Ti -4.81 -3.22 -8.91; N -5.95 -2.83 8.35; Si -3.40 1.88 10.07; Ti 3.63 3.04 9.81; N -4.68 -5.38 8.28; Si 3.72 -2.43 10.03; Ti -4.79 -7.32 -6.68; Ti -6.29 -7.78 4.75; N 3.39 6.48 8.33; Si 1.47 -3.94 10.26; Ti -4.79 -7.04 7.20; Si 2.35 6.52 -8.73; Si 1.56 4.65 10.14; Si -3.27 -3.95 10.06; Ti 4.73 5.10 -8.97; Ti -0.97 -5.19 10.05; Ti 4.89 7.28 7.25; Si -3.46 4.38 10.09; Si -4.71 -5.91 -8.79; Si -5.87 -2.47 10.08; N 6.27 6.31 8.27; Si 6.09 4.19 9.73; Si 3.62 6.08 10.06; Si -3.43 -6.79 9.98; Ti -5.66 -5.30 10.01; N -6.29 -7.78 8.39; Ti 6.10 7.13 10.03"}, "notes_on_the_results": {"doubts": ["The clean interface is only metastable. "]}, "run_times": ["relaxations with the learned potential PET-MAD, which propose the guest's sites, 3 runs (96 to 253 atoms): 85 to 1,015 s each on 16 vCPUs (AMD EPYC).", "r²SCAN relaxation, 2 runs (96 atoms): 71 to 199 s each on 8 vCPUs (AMD EPYC).", "r²SCAN single point, with a search for lower electronic states, in the DFT code, 2 runs (96 atoms): 318 to 436 s each on 8 vCPUs (AMD EPYC).", "PBEsol stresses of the perfect crystal, for its lattice, in the DFT code (6 atoms): 76 s on 16 vCPUs (AMD EPYC).", "PBEsol single point, with a search for lower electronic states, in the DFT code, 2 runs (96 atoms): 182 to 212 s each on 8 vCPUs (AMD EPYC).", "RPBE stresses of the perfect crystal, for its lattice, in the DFT code (6 atoms): 59 s on 16 vCPUs (AMD EPYC).", "RPBE single point, with a search for lower electronic states, in the DFT code, 2 runs (96 atoms): 148 to 231 s each on 8 vCPUs (AMD EPYC).", "r²SCAN relaxation, 16 runs (253 atoms): 16 to 196 s each on one H200.", "r²SCAN relaxation, 8 runs (253 atoms): 245 to 632 s each on 16 vCPUs (AMD EPYC, Intel Xeon).", "r²SCAN single point, with a search for lower electronic states, in the DFT code (253 atoms): 701 s on 32 vCPUs (AMD EPYC).", "r²SCAN single point, with a search for lower electronic states, in the DFT code, 10 runs (253 atoms): 50 to 198 s each on one H200.", "PBEsol single point, with a search for lower electronic states, in the DFT code, 5 runs (253 atoms): 31 to 71 s each on one H200.", "RPBE single point, with a search for lower electronic states, in the DFT code, 5 runs (253 atoms): 30 to 70 s each on one H200.", "r²SCAN relaxation, 2 runs (253 atoms): 55 to 147 s each on one H100.", "r²SCAN single point, with a search for lower electronic states, in the DFT code, 2 runs (253 atoms): 112 to 261 s each on one H100.", "PBEsol single point, with a search for lower electronic states, in the DFT code, 2 runs (253 atoms): 53 to 58 s each on one H100.", "RPBE single point, with a search for lower electronic states, in the DFT code, 2 runs (253 atoms): 57 to 59 s each on one H100."]}